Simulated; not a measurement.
{"formula": "LaVO3", "space_group": "Imma", "property": "magnetic ground state among collinear orders", "method": {"name": "r²SCAN+U (U = 1 eV on V)", "program": "dft", "known_error": "On oxides and halides with a U in our tests, it told rightly whether a magnet has a net moment or is an antiferromagnet in 158 of 184, missed measured ordered moments by 0.3 μB on average, and gave an order to 10 of 11 that really have none. Its competing phases and elements may have used one too. Put on one zero, their energies agreed within 0.13 meV per atom in nine of ten, but about one magnetic run in fifty ended in another state."}, "notes": ["The moments are spins alone, and a site's is that within a sphere whose radius is about 0.4 of its atom's shortest bond.", "In our tests on oxides, the gap in r²SCAN with a U missed measured ones by 0.5 eV on average, and was about as often too wide as too narrow.", "With a U, an order of the d orbitals can distort a crystal far more than it really does."], "caution": "Some of these results are doubtful; see the notes after them.", "values": {"magnetic_order": "antiferromagnetic", "kind_of_order_is_decided_in_this_method": true, "net_moment_μB_per_formula_unit": 0.0, "site_moments_μB": {"V": [1.49, -1.49]}, "list_of_orders": [{"order": "the ground state's order (spins opposed in none of the V–V pairs at 3.90 Å and all at 3.99 Å)", "energy_meV_per_magnetic_atom": -26}, {"order": "spins opposed in half of the V–V pairs at 3.90 Å and all at 3.99 Å", "energy_meV_per_magnetic_atom": -10.1}, {"order": "parallel spins", "energy_meV_per_magnetic_atom": 0}, {"order": "spins opposed in half of the V–V pairs at 3.90 Å and half at 3.99 Å", "energy_meV_per_magnetic_atom": 3.8}, {"order": "spins opposed in all of the V–V pairs at 3.90 Å and all at 3.99 Å", "energy_meV_per_magnetic_atom": 14.7}]}, "structure": {"cell": {"a": 5.458, "b": 7.947, "c": 5.582}, "sites": [["La", "4e", 0, 0.25, 0.4954], ["V", "4a", 0, 0, 0], ["O", "4e", 0, 0.25, 0.9188], ["O", "8g", 0.25, 0.0452, 0.25]], "relaxed_in": "r²SCAN+U (U = 1 eV on V)", "starting_structure": "a calculated one from the Open Quantum Materials Database"}, "ground_state": {"method": "r²SCAN+U", "program": "dft", "energy_above_hull_meV_per_atom": 0}, "notes_on_the_results": {"notes": ["By their coarse meshes of k-points, the list's energies can be several meV off.", "The crystal's relaxation began in space group R-3c with 10 atoms in the primitive cell, and didn't keep that symmetry.", "The lowest calculated mixture of competing phases rests on the fitted energy of V, with which that metal's compounds are usually off by 0.1 eV for each of its atoms, and seldom by over 0.3. Alloys and other metal-rich compounds of V are left out in r²SCAN+U, and one of them might lower the mixture.", "Spins are parallel out to 3.90 Å, and opposed in all of the V–V pairs at 3.97 Å and in none at 5.46 Å. The spins form alternating (010) layers, 4.0 Å apart. The pairs that O bridges at over 140° are V–O–V at 3.90 Å (159°), all parallel; and V–O–V at 3.97 Å (154°), all opposed.", "This is the lowest state found from eight collinear starts. The list's distances and energies, per V, are from rougher runs with fewer k-points, on the structure relaxed from parallel spins. With the two compared states relaxed and with the full k-points, this state lies 27 meV per V below parallel spins. The list leaves out further states, from +11.8 up.", "The electrons with a U may settle in several states, and this is the lowest that a search found in this cell. The orbitals with a U have less symmetry than the starting structure, and the atoms were free to follow. A run that starts from free atoms' orbitals, with high parallel spins, ends instead in a metal. Before DFT's relaxation, which may have begun from a structure that a learned potential had relaxed, that lies 12 meV per atom above the lowest state that a search of the orbitals finds."]}}